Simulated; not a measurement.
{"fragment": "O", "formula": "O", "covered_by": "CO*, 6 in the cell, or 5.9 a nm²", "face": "Ru(0001)", "about": "Part of a network of reactions for the thermal atomic layer deposition of Ru on itself. The slab was cut from the crystal at rev-vdW-DF2's lattice (a = 2.711, c = 4.276 Å), and is 6.4 Å thick, with its lowest 50% of atoms held. In rev-vdW-DF2's tests of this slab with Cl, CO and an adatom, a finer k-mesh than the energies' moved an energy of adsorption by up to 0.01 eV (0.5%), a wider cell (where the site was the same) by 0.01 eV (0.6%), and more held layers by 0.07 eV (3.3%), where the percentages are of those energies' mean size.", "method": "Plane-wave PAW DFT in our DFT code. rev-vdW-DF2 made the structures and vibrations, from starts that learned potentials proposed, and r²SCAN+rVV10, optB88-vdW and RPBE are single points on those structures. optB88-vdW is close kin to rev-vdW-DF2, so their agreement shows little. RPBE has no dispersion, so it binds large fragments too weakly, to the slab and to each other. A star marks what is adsorbed. Energies are electronic, with no zero-point energy unless they say so. PET-MAD ran with D3 dispersion. The slab is Ru64, with its lowest 32 atoms held, in a cell of 1.02 nm² by 22.5 Å, with a dipole correction. Its k-mesh is 2×2 shifted for structures and 3×3 shifted for energies, which are extrapolated from a Gaussian smearing of 0.2 eV. Each energy had a search for lower electronic states. rev-vdW-DF2's also tested for a magnet, and the other methods have spin only where it found one. In a bond or a structure the slab's atoms are marked (s) and the layer's (l), and z is from the slab's highest atom under the layer alone. Atoms count as bonded within 1.22 times the sum of their covalent radii plus 0.1 Å, and hollows of different stacking aren't told apart. Wavenumbers are with the slab held still, so by the reduced mass the stretch of a bond to one of its atoms is too low, by up to about half where that atom is much the lighter. The layer is held still too, so the stretch of a heavy atom's bond to one of its light atoms can be several times too low. The layer's copies are spectators, and whatever the equation names is added to them. Every structure has that same count, which stay whole on the slab but are arranged anew, and its energy is taken against the layer alone, as its own search arranged it, which needn't be the lowest way. What is added can squeeze the spectators into the rest of a small cell, which can cost more than on a wide face at this coverage. Only a metal atom that is added, bare or in a complex, may bond to spectators, and not if one of its ligands is their like. Any other bond to one counts as another species, and so as another step. Whether such a layer would form, or last at a process's temperature, isn't tested here.", "the_layer_alone_in_rev-vdW-DF2": {"copies_by_their_bonds": {"C to 1 Ru": 6}}, "known_errors": ["Against 9 binding energies of H, O and small molecules on Ru, Rh and Ir, derived from measurements, the mean absolute error was 0.33 eV (29% of the mean size) in rev-vdW-DF2, 0.49 (43%) in r²SCAN+rVV10, 0.33 (29%) in optB88-vdW and 0.29 (25%) in RPBE. In rev-vdW-DF2, all of them were too strong. RPBE's error is mostly that of NH₃ and two alkanes, which it binds too weakly or not at all. In rev-vdW-DF2, 7 differences between them of over 0.2 eV (0.61 on average) were 25% off, and 100% had the right sign. So rev-vdW-DF2 missed our pass mark (0.2 eV and 25%, with differences under 50% off and 85% right in sign). Trends between faces are barely tested. No measured case had a halogen, a precursor or a large ligand, or was on Mo or a compound.", "That check is of clean faces. Among spectators only two values were checked, water's binding among O on Ru and CO's barrier to burning among O on Rh (with 0.44 of a layer, against the measured 0.5), and the mean absolute error was 0.18 eV (20% of the mean size) in rev-vdW-DF2, 0.33 (37%) in r²SCAN+rVV10, 0.18 (21%) in optB88-vdW and 0.27 (30%) in RPBE. These are too few for a pass.", "A lower arrangement may exist. A fragment that is no step's reactant has seldom had such a start.", "Of 161 random states and tops on covered faces, a search twice as long from another seed found one lower by over 0.1 eV for 29 (18%), by 1.12 eV at most, and only a higher one for 25. It found one for 1 of the 2 that had none.", "In 14 random cases with no spin in the narrower cells, VASP's r²SCAN+rVV10 gave the saddles' heights over their two ends within 0.008 eV of this program's on average (1.0% of their mean size), and 0.04 eV at worst."], "search": "The learned potential PET-MAD relaxed 72 starts, and then 32 changes to the lowest. Some were set aside, as it bonded to a spectator (2 starts). Another learned potential relaxed the lowest again. DFT relaxed 3 of the proposed structures.", "reaction": "H2O(g) → O* + H2(g)", "its_energy_eV": {"covered": {"rev-vdW-DF2": -0.49, "r²SCAN+rVV10": -0.54, "optB88-vdW": -0.53, "RPBE": 0.03, "range": "0.57 eV, 143% of their mean size (0.05 eV without RPBE)", "signs": "too near zero to tell"}, "clean": {"rev-vdW-DF2": -0.63, "r²SCAN+rVV10": -0.72, "optB88-vdW": -0.68, "RPBE": -0.18}}, "rise_from_the_clean_face_eV": {"rev-vdW-DF2": 0.15, "r²SCAN+rVV10": 0.18, "optB88-vdW": 0.15, "RPBE": 0.21, "range": "0.06 eV, 35% of their mean size (0.03 eV without RPBE)", "signs": "agree"}, "in_rev-vdW-DF2": {"bonded": "O to 3 Ru", "bonded_on_the_clean_face": "O to 3 Ru", "bonds_to_the_slab_Å": {"O1–Ru(s)": [1.99, 1.99, 1.99]}, "bader_charge_e": -0.84, "work_function_eV": {"the_layer_alone": 6.17, "with_it": 6.19}, "wavenumbers_cm-1": "392 393 467", "to_the_nearest_spectators_Å": ["O1–C(l) 3.33", "O1–C(l) 3.33", "O1–C(l) 3.34"], "structure_Å": "O1 0.00 0.00 1.08; Ru(s) -1.42 -0.81 -0.06; Ru(s) 0.01 1.64 -0.06; Ru(s) 1.41 -0.82 -0.06; C(l) 0.22 -3.23 1.86; C(l) 2.67 1.82 1.86; C(l) -2.90 1.45 1.86"}, "run_times": ["a search for a fragment's layers with the learned potential PET-MAD (104 atoms): 2,716 s on 16 vCPUs (AMD EPYC).", "anneals by molecular dynamics, and relaxations with a learned potential, and not DFT (76 atoms): 101 s on one shared H100.", "relaxations with a learned potential, and not DFT, 2 runs (76 to 77 atoms): 2 to 3 s each on one shared H100.", "rev-vdW-DF2 relaxation of a slab in our DFT code, 7 runs (76 to 77 atoms): 64 to 339 s each on 16 vCPUs (AMD EPYC).", "rev-vdW-DF2 single point on a slab in our DFT code, with a search for lower electronic states, 3 runs (76 to 77 atoms): 46 to 364 s each on 16 vCPUs (AMD EPYC).", "a search for a fragment's poses with the learned potential PET-MAD (65 atoms): 27 s on 16 vCPUs (AMD EPYC).", "a search for a fragment's poses among spectators with the learned potential PET-MAD (77 atoms): 177 s on 16 vCPUs (Intel Xeon).", "r²SCAN+rVV10 single point on a slab in our DFT code, with a search for lower electronic states, 2 runs (76 to 77 atoms): 111 to 367 s each on 16 vCPUs (AMD EPYC, Intel Xeon).", "optB88-vdW single point on a slab in our DFT code, with a search for lower electronic states, 2 runs (76 to 77 atoms): 48 to 103 s each on 16 vCPUs (AMD EPYC).", "RPBE single point on a slab in our DFT code, with a search for lower electronic states, 2 runs (76 to 77 atoms): 41 to 92 s each on 16 vCPUs (AMD EPYC, Intel Xeon).", "rev-vdW-DF2 force constants of an adsorbate by finite differences in our DFT code (77 atoms): 179 s on 16 vCPUs (AMD EPYC)."]}